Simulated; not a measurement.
{"material": "I4/mcm Nb₅Si₃(110) on P6₃/mmc PtSb(10-10)", "family": "joints between two conductors", "design": {"substrate": "PtSb", "film": "Nb5Si3", "fit": 1}, "method": "One abrupt interface between two stoichiometric slabs in vacuum, at 0 K, with the film strained to the substrate. Indices are on the axes of each space group's standard setting. Each crystal was relaxed beforehand in r²SCAN+rVV10 in VASP. The learned potential PET-MAD ranked its faces and endings, and with D3 chose the arrangement, and but for magnetic metals and some other magnets set the film's thinning and inner displacements and each slab's far face, which DFT holds as they are. r²SCAN+rVV10 in our DFT code (PAW, 480 eV, dipole correction) relaxed up to 6 Å on each side of the interface, and the same atoms of each slab alone, for up to three pairs of endings. The values are those of the pair with the highest work of separation less the cost of its two cuts, which is the potential's less what the bare slabs gain in DFT.", "check_against_measurements": {"summary": "The works were compared with published values for 30 pairs. The 6 pairs of solid elements, whose values rest on estimated surface energies, were 0.27 J/m² off (root mean square), but the 24 of a metal on a carbide, nitride or boride, mostly measured as liquid drops and then raised by 28% (the median by which the solid metals' calculated surface energies exceed their liquids' measured surface tensions), were 1.3 J/m² too high on average, and their differences hardly beat predicting none (1.15 against 1.26 J/m²). The work functions of 41 faces, nearly all of elements, were 0.31 eV off, and 0.11 eV too low on average. Works between other compounds, and the distance, are unchecked. About a fifth of the library was added after this comparison: most of its magnets, ordered alloys and semimetals, every crystal of over 24 atoms, and those with Pr, Nd or a noble gas.", "properties": {"work of separation": {"bar": "missed, with an error in a change of 1.18 J/m², against a bar of 0.45 and 1.44 for predicting no change", "least_change_taken_as_resolved": "1.45 J/m²"}, "contact potential": {"bar": "missed, with an error in a change of 0.41 eV, against a bar of 0.30 and 0.82 for predicting no change", "least_change_taken_as_resolved": "0.45 eV"}}}, "warnings": ["Nothing tests how far the two crystals would react in time, or whether this interface could be grown. Other faces, endings or oxygen contents can give very different values."], "caution": "Some of these results are doubtful; see the notes after them.", "substrate": {"formula": "PtSb", "space_group": "P6_3/mmc", "lattice_lengths_A": [4.16, 4.16, 5.52], "face": "(10-10)", "cells_in_the_ending": 1, "outer_planes_before_relaxing": "Sb, Pt₂ at 1.2 Å, Sb at 2.4 Å", "on_the_relaxed_bare_face": "each element's outermost atom lies at a depth of 0.0 Å for Sb and 1.2 Å for Pt", "bare_work_function_eV": 4.64}, "film": {"formula": "Nb5Si3", "space_group": "I4/mcm", "lattice_lengths_A": [10.031, 10.031, 5.051], "face": "(110)", "cells_in_the_ending": 1, "outer_planes_before_relaxing": "Nb₂, Nb₂Si at 1.0 Å, Si₂ at 2.1 Å", "on_the_relaxed_bare_face": "each element's outermost atom lies at a depth of 0.0 Å for Nb and 0.5 Å for Si", "note": "The lattice lengths are the unstrained crystal's, and the bare levels the strained film's.", "bare_work_function_eV": 4.09}, "fit": "4 cells of Nb₅Si₃(110) on 6 of PtSb(10-10), with [001] along [2-42-3], in 137.8 Å² and 224 atoms; the film is strained by +1.1% and −4.9% in the plane and +1.3% along its normal", "values": {"work_of_separation_J_per_m2": 2.9, "shortest_distance_across_A": 2.34, "contact_potential_eV": -0.55}, "standard_errors": {}, "definitions": {"work_of_separation_J_per_m2": "The energy to part the interface into two relaxed slabs, with the film still strained.", "shortest_distance_across_A": "The shortest distance between an atom of the substrate and one of the film.", "contact_potential_eV": "The film's work function less the substrate's, on the bare faces that join."}, "search": ["the learned potential PET-MAD, with D3's dispersion, relaxed 30 placings of 3 pairs of endings, and has a work of separation of 3.08 J/m² for this one", "PtSb ends, before relaxing and in one cell of its face, in Sb, Pt₂ at 1.2 Å, Sb at 2.4 Å", "Nb₅Si₃ ends, before relaxing and in one cell of its face, in Nb₂, Nb₂Si at 1.0 Å, Si₂ at 2.1 Å"], "other_endings": ["in the same DFT with Nb₅Si₃ ending in Nb₂Si₂, Nb₂ at 1.5 Å, Nb₂Si at 2.5 Å, which ranks 0.85 J/m² behind: contact potential −0.28 eV and work of separation 2.03 J/m², with a bare work function of 4.36 eV for Nb₅Si₃ and Si–Pt nearest across (its joined cell's furthest atom, of Pt, moved 1.69 Å; less sure, for a rearranged joined cell)", "in the same DFT with Nb₅Si₃ ending in Si₂, Nb₂Si at 1.1 Å, Nb₂ at 2.1 Å, which ranks 1.13 J/m² behind: contact potential +0.21 eV and work of separation 1.81 J/m², with a bare work function of 4.86 eV for Nb₅Si₃ and Si–Pt nearest across (its joined cell's furthest atom, of Sb, moved 2.06 Å; less sure, for a rearranged joined cell)"], "bonding": "shortest distance across 2.34 Å (Si–Pt, the film's atom first); contacts within 1.17 times their covalent radii and 0.7 Å of both atoms' shortest: Si–Pt 0.7 per nm² at 2.34 Å, Si–Sb 2.2 per nm² at 2.60–2.79 Å, Nb–Pt 19.6 per nm² at 2.68–3.19 Å, Nb–Sb 13.8 per nm² at 2.82–3.35 Å", "structure": {"cell_A": [[8.32, 5.52, 0.0], [-8.32, 11.041, 0.0], [0.0, 0.0, 40.96]], "symbols": "Sb Pt Pt Sb Sb Pt Pt Sb Sb Pt Pt Sb Sb Pt Pt Sb Sb Pt Pt Sb Sb Pt Pt Sb Sb Pt Pt Sb Sb Pt Pt Sb Sb Pt Pt Sb Sb Pt Pt Sb Sb Pt Pt Sb Sb Pt Pt Sb Sb Pt Pt Sb Sb Pt Pt Sb Sb Pt Pt Sb Sb Pt Pt Sb Sb Pt Pt Sb Sb Pt Pt Sb Sb Pt Pt Sb Sb Pt Pt Sb Sb Pt Pt Sb Sb Pt Pt Sb Sb Pt Pt Sb Sb Pt Pt Sb Nb Nb Si Si Nb Nb Si Nb Nb Si Si Nb Nb Si Nb Nb Nb Nb Si Si Nb Nb Si Nb Nb Si Si Nb Nb Si Nb Nb Nb Nb Si Si Nb Nb Si Nb Nb Si Si Nb Nb Si Nb Nb Nb Nb Si Si Nb Nb Si Nb Nb Si Si Nb Nb Si Nb Nb Nb Nb Si Si Nb Nb Si Nb Nb Si Si Nb Nb Si Nb Nb Nb Nb Si Si Nb Nb Si Nb Nb Si Si Nb Nb Si Nb Nb Nb Nb Si Si Nb Nb Si Nb Nb Si Si Nb Nb Si Nb Nb Nb Nb Si Si Nb Nb Si Nb Nb Si Si Nb Nb Si Nb Nb", "substrate_atoms": 96, "positions_from_the_learned_potential_A": [[-4.16, 6.9, 6.81], [-2.09, 5.53, 8.02], [-2.08, 8.27, 8.02], [-0.0, 9.66, 9.06], [-2.08, 6.9, 10.35], [-0.0, 5.52, 11.51], [-0.0, 8.28, 11.51], [-2.08, 9.66, 12.7], [-4.16, 6.9, 13.9], [-2.06, 5.5, 15.12], [-2.02, 8.27, 15.02], [-0.01, 9.63, 16.32], [-1.76, 6.87, 17.46], [2.9, 9.88, 18.57], [-4.15, 7.91, 18.29], [-2.28, 9.13, 19.82], [-4.16, 12.42, 6.81], [-2.09, 11.05, 8.02], [-2.08, 13.79, 8.02], [-0.0, 15.18, 9.06], [-2.08, 12.42, 10.35], [-0.0, 11.04, 11.51], [-0.0, 13.81, 11.51], [6.24, 4.14, 12.7], [-4.16, 12.42, 13.9], [-1.99, 11.04, 15.04], [-2.21, 13.86, 15.1], [-0.06, 15.31, 16.33], [-2.24, 12.4, 17.33], [-4.15, 10.89, 18.43], [-5.71, 12.55, 19.89], [6.39, 4.43, 19.71], [0.0, 1.38, 6.81], [-6.25, 11.05, 8.02], [2.08, 2.75, 8.02], [4.16, 4.14, 9.06], [-6.24, 12.42, 10.35], [-4.16, 11.04, 11.51], [4.16, 2.76, 11.51], [2.08, 4.14, 12.7], [0.0, 1.38, 13.9], [-6.22, 11.02, 14.99], [2.11, 2.8, 15.2], [4.16, 4.31, 16.28], [-6.17, 12.28, 17.33], [0.07, 0.29, 18.62], [0.1, 2.44, 20.47], [2.15, 4.1, 19.85], [0.0, 6.9, 6.81], [2.07, 5.53, 8.02], [2.08, 8.27, 8.02], [4.16, 9.66, 9.06], [2.08, 6.9, 10.35], [4.16, 5.52, 11.51], [4.16, 8.28, 11.51], [2.08, 9.66, 12.7], [0.0, 6.9, 13.9], [2.05, 5.53, 15.04], [2.08, 8.25, 15.12], [4.15, 9.64, 16.22], [2.27, 7.27, 17.91], [-0.62, 4.93, 19.26], [0.14, 7.78, 19.51], [0.6, 10.5, 19.91], [0.0, 12.42, 6.81], [2.07, 11.05, 8.02], [2.08, 13.79, 8.02], [-4.16, 9.66, 9.06], [2.08, 12.42, 10.35], [4.16, 11.04, 11.51], [-4.16, 8.28, 11.51], [-6.24, 9.66, 12.7], [0.0, 12.42, 13.9], [2.08, 11.02, 14.98], [2.01, 13.79, 15.06], [-4.14, 9.56, 16.15], [1.93, 12.28, 17.38], [-1.8, 11.74, 19.87], [-0.2, 13.67, 18.54], [-6.19, 9.01, 19.77], [4.16, 6.9, 6.81], [6.23, 5.53, 8.02], [6.24, 8.27, 8.02], [-0.0, 4.14, 9.06], [6.24, 6.9, 10.35], [-0.0, 16.56, 11.51], [-0.0, 2.76, 11.51], [-2.08, 4.14, 12.7], [4.16, 6.9, 13.9], [6.22, 5.56, 15.02], [-2.02, 2.75, 15.21], [0.01, 4.23, 16.41], [-1.72, 2.36, 18.45], [4.09, 5.38, 18.6], [4.28, 7.77, 19.8], [-3.71, 5.83, 19.9], [0.24, 2.4, 34.1], [6.48, 6.62, 34.1], [4.1, 7.71, 34.15], [-1.54, 15.11, 34.15], [-2.28, 3.72, 32.83], [-7.63, 10.83, 32.82], [-0.8, 1.75, 31.82], [6.32, 4.82, 31.62], [4.57, 6.96, 31.63], [0.25, 14.86, 30.67], [-6.0, 10.72, 30.68], [-1.68, 2.86, 29.6], [0.09, 0.64, 29.6], [5.44, 5.89, 29.42], [-1.38, 14.95, 28.54], [3.95, 7.88, 28.54], [6.49, 6.56, 27.06], [0.24, 2.46, 27.06], [-2.13, 3.61, 27.06], [-7.79, 10.93, 27.06], [3.93, 7.86, 25.59], [-1.37, 14.95, 25.58], [5.44, 5.91, 24.73], [0.08, 0.68, 24.5], [-1.67, 2.86, 24.54], [-6.0, 10.77, 23.46], [0.25, 14.88, 23.47], [4.55, 6.98, 22.48], [6.3, 4.73, 22.56], [-1.11, 1.61, 22.29], [-7.61, 10.9, 21.4], [-2.31, 3.78, 21.38], [2.32, 12.07, 34.1], [0.24, 10.76, 34.1], [-2.14, 11.85, 34.15], [0.54, 8.21, 34.15], [-0.2, 13.38, 32.83], [2.77, 9.45, 32.82], [1.28, 11.41, 31.82], [0.08, 8.96, 31.62], [-1.67, 11.1, 31.63], [2.33, 7.96, 30.67], [4.4, 9.34, 30.68], [0.4, 12.52, 29.6], [2.17, 10.3, 29.6], [-0.8, 10.03, 29.42], [0.7, 8.05, 28.54], [-2.29, 12.02, 28.54], [0.25, 10.7, 27.06], [2.32, 12.12, 27.06], [-0.05, 13.27, 27.06], [2.61, 9.55, 27.06], [-2.27, 12.01, 25.6], [0.72, 8.03, 25.58], [-0.75, 10.01, 24.74], [2.15, 10.29, 24.5], [0.41, 12.51, 24.51], [4.42, 9.32, 23.49], [2.32, 7.94, 23.47], [-1.67, 11.07, 22.56], [0.13, 8.91, 22.43], [1.45, 11.52, 22.24], [2.87, 9.4, 21.39], [-0.24, 13.44, 21.39], [4.4, 5.16, 34.1], [2.32, 3.86, 34.1], [-0.06, 4.95, 34.15], [-5.7, 12.35, 34.15], [1.88, 6.48, 32.83], [-3.47, 13.59, 32.82], [3.36, 4.51, 31.82], [2.16, 2.06, 31.62], [0.41, 4.2, 31.63], [-3.91, 12.1, 30.67], [-1.84, 13.48, 30.68], [2.48, 5.62, 29.6], [4.25, 3.4, 29.6], [1.28, 3.13, 29.42], [-5.54, 12.19, 28.54], [-0.21, 5.12, 28.54], [2.33, 3.8, 27.06], [4.4, 5.22, 27.06], [2.03, 6.37, 27.06], [-3.63, 13.69, 27.06], [-0.21, 5.13, 25.6], [-5.54, 12.2, 25.59], [1.25, 3.13, 24.74], [4.27, 3.4, 24.51], [2.47, 5.57, 24.47], [-1.82, 13.44, 23.47], [-3.89, 12.1, 23.51], [0.37, 4.24, 22.49], [2.24, 2.1, 22.55], [3.52, 4.57, 22.2], [-3.41, 13.47, 21.38], [1.82, 6.53, 21.33], [-1.84, 9.31, 34.1], [-3.92, 8.0, 34.1], [-6.3, 9.09, 34.15], [-3.62, 5.45, 34.15], [-4.36, 10.62, 32.83], [-1.39, 6.69, 32.82], [-2.88, 8.65, 31.82], [-4.08, 6.2, 31.62], [-5.83, 8.34, 31.63], [-1.83, 5.2, 30.67], [0.24, 6.58, 30.68], [-3.76, 9.76, 29.6], [-1.99, 7.54, 29.6], [-4.96, 7.27, 29.42], [-3.46, 5.29, 28.54], [-6.45, 9.26, 28.54], [-3.91, 7.94, 27.06], [-1.84, 9.36, 27.06], [-4.21, 10.51, 27.06], [-1.55, 6.79, 27.06], [-6.46, 9.27, 25.59], [-3.47, 5.29, 25.61], [-4.99, 7.28, 24.76], [-1.97, 7.57, 24.5], [-3.76, 9.76, 24.52], [0.25, 6.58, 23.47], [-1.84, 5.19, 23.52], [-5.82, 8.41, 22.54], [-4.1, 6.17, 22.62], [-3.06, 8.56, 22.27], [-1.34, 6.59, 21.44], [-4.35, 10.73, 21.37]], "relaxed_positions_A": [[-4.16, 6.9, 6.81], [-2.09, 5.53, 8.02], [-2.08, 8.27, 8.02], [-0.0, 9.66, 9.06], [-2.08, 6.9, 10.35], [-0.0, 5.52, 11.51], [0.0, 8.28, 11.51], [-2.08, 9.66, 12.7], [-4.16, 6.9, 13.9], [-2.11, 5.4, 15.11], [-2.0, 8.23, 15.03], [0.02, 9.57, 16.4], [-1.8, 6.83, 17.37], [2.74, 9.91, 18.66], [-4.13, 7.96, 18.29], [-2.19, 9.15, 19.74], [-4.16, 12.42, 6.81], [-2.09, 11.05, 8.02], [-2.08, 13.79, 8.02], [-0.0, 15.18, 9.06], [-2.08, 12.42, 10.35], [-0.0, 11.04, 11.51], [0.0, 13.81, 11.51], [6.24, 4.14, 12.7], [-4.16, 12.42, 13.9], [-1.95, 11.0, 15.1], [-2.19, 13.85, 15.06], [-0.05, 15.27, 16.29], [-2.24, 12.41, 17.33], [-4.24, 10.87, 18.52], [-5.66, 12.73, 19.9], [6.45, 4.4, 19.76], [0.0, 1.38, 6.81], [-6.25, 11.05, 8.02], [2.08, 2.75, 8.02], [4.16, 4.14, 9.06], [-6.24, 12.42, 10.35], [-4.16, 11.04, 11.51], [4.16, 2.76, 11.51], [2.08, 4.14, 12.7], [0.0, 1.38, 13.9], [-6.24, 11.04, 14.99], [2.08, 2.81, 15.21], [4.18, 4.3, 16.23], [-6.16, 12.33, 17.36], [0.19, 0.14, 18.65], [0.08, 2.61, 20.37], [2.33, 4.28, 19.73], [0.0, 6.9, 6.81], [2.07, 5.53, 8.02], [2.08, 8.27, 8.02], [4.16, 9.66, 9.06], [2.08, 6.9, 10.35], [4.16, 5.52, 11.51], [4.16, 8.28, 11.51], [2.08, 9.66, 12.7], [0.0, 6.9, 13.9], [2.02, 5.52, 15.0], [2.14, 8.22, 15.15], [4.13, 9.62, 16.33], [2.3, 7.26, 17.85], [-0.17, 5.31, 19.49], [0.52, 8.19, 19.69], [0.58, 10.85, 20.04], [0.0, 12.42, 6.81], [2.07, 11.05, 8.02], [2.08, 13.79, 8.02], [-4.16, 9.66, 9.06], [2.08, 12.42, 10.35], [4.16, 11.04, 11.51], [-4.16, 8.28, 11.51], [-6.24, 9.66, 12.7], [0.0, 12.42, 13.9], [2.05, 10.98, 15.01], [2.03, 13.8, 15.05], [-4.14, 9.59, 16.16], [1.97, 12.33, 17.35], [-1.9, 11.8, 19.92], [-0.14, 13.65, 18.53], [-6.2, 9.19, 19.72], [4.16, 6.9, 6.81], [6.23, 5.53, 8.02], [6.24, 8.27, 8.02], [-0.0, 4.14, 9.06], [6.24, 6.9, 10.35], [-0.0, 16.56, 11.51], [0.0, 2.76, 11.51], [-2.08, 4.14, 12.7], [4.16, 6.9, 13.9], [6.22, 5.59, 14.98], [-1.9, 2.69, 15.66], [0.09, 4.28, 16.56], [-1.84, 1.88, 18.23], [4.36, 5.53, 18.48], [4.29, 7.81, 19.9], [-3.72, 5.85, 19.86], [0.28, 2.52, 34.17], [6.52, 6.74, 34.17], [4.14, 7.83, 34.22], [-1.5, 15.23, 34.22], [-2.24, 3.84, 32.89], [-7.59, 10.95, 32.89], [-0.76, 1.87, 31.89], [6.35, 4.94, 31.69], [4.61, 7.08, 31.69], [0.28, 14.98, 30.73], [-5.96, 10.84, 30.75], [-1.64, 2.98, 29.67], [0.13, 0.76, 29.67], [5.48, 6.01, 29.49], [-1.34, 15.07, 28.61], [3.99, 7.99, 28.61], [6.53, 6.68, 27.13], [0.28, 2.58, 27.13], [-2.09, 3.73, 27.13], [-7.75, 11.05, 27.13], [3.99, 8.0, 25.63], [-1.32, 15.07, 25.62], [5.48, 6.02, 24.78], [0.11, 0.8, 24.52], [-1.63, 2.99, 24.54], [-5.97, 10.89, 23.49], [0.29, 14.99, 23.49], [4.58, 7.08, 22.49], [6.33, 4.87, 22.59], [-1.05, 1.77, 22.24], [-7.6, 11.06, 21.42], [-2.24, 3.93, 21.32], [2.36, 12.18, 34.17], [0.28, 10.88, 34.17], [-2.1, 11.97, 34.22], [0.58, 8.33, 34.22], [-0.16, 13.5, 32.89], [2.81, 9.57, 32.89], [1.32, 11.53, 31.89], [0.11, 9.08, 31.69], [-1.63, 11.22, 31.69], [2.36, 8.08, 30.73], [4.44, 9.46, 30.75], [0.44, 12.64, 29.67], [2.21, 10.42, 29.67], [-0.76, 10.15, 29.49], [0.74, 8.17, 28.61], [-2.25, 12.13, 28.61], [0.29, 10.82, 27.13], [2.36, 12.24, 27.13], [-0.01, 13.39, 27.13], [2.65, 9.67, 27.13], [-2.24, 12.14, 25.66], [0.74, 8.15, 25.64], [-0.73, 10.15, 24.81], [2.2, 10.4, 24.57], [0.45, 12.61, 24.54], [4.46, 9.45, 23.48], [2.38, 8.05, 23.54], [-1.66, 11.19, 22.63], [0.19, 9.08, 22.59], [1.55, 11.64, 22.31], [2.84, 9.47, 21.42], [-0.19, 13.49, 21.41], [4.44, 5.28, 34.17], [2.36, 3.98, 34.17], [-0.02, 5.07, 34.22], [-5.66, 12.47, 34.22], [1.92, 6.6, 32.89], [-3.43, 13.71, 32.89], [3.4, 4.63, 31.89], [2.19, 2.18, 31.69], [0.45, 4.32, 31.69], [-3.88, 12.22, 30.73], [-1.8, 13.6, 30.75], [2.52, 5.74, 29.67], [4.29, 3.52, 29.67], [1.32, 3.25, 29.49], [-5.5, 12.31, 28.61], [-0.17, 5.23, 28.61], [2.37, 3.92, 27.13], [4.44, 5.34, 27.13], [2.07, 6.49, 27.13], [-3.59, 13.81, 27.13], [-0.18, 5.25, 25.62], [-5.51, 12.3, 25.64], [1.29, 3.26, 24.77], [4.3, 3.53, 24.57], [2.51, 5.68, 24.51], [-1.77, 13.57, 23.52], [-3.87, 12.22, 23.57], [0.41, 4.34, 22.48], [2.27, 2.23, 22.57], [3.53, 4.66, 22.22], [-3.35, 13.6, 21.46], [1.85, 6.61, 21.42], [-1.8, 9.42, 34.17], [-3.88, 8.12, 34.17], [-6.26, 9.21, 34.22], [-3.58, 5.57, 34.22], [-4.32, 10.74, 32.89], [-1.35, 6.81, 32.89], [-2.84, 8.77, 31.89], [-4.05, 6.32, 31.69], [-5.79, 8.46, 31.69], [-1.8, 5.32, 30.73], [0.28, 6.7, 30.75], [-3.72, 9.88, 29.67], [-1.95, 7.66, 29.67], [-4.92, 7.39, 29.49], [-3.42, 5.41, 28.61], [-6.41, 9.37, 28.61], [-3.87, 8.06, 27.13], [-1.8, 9.48, 27.13], [-4.17, 10.63, 27.13], [-1.51, 6.91, 27.13], [-6.43, 9.39, 25.61], [-3.41, 5.41, 25.63], [-4.95, 7.4, 24.8], [-1.93, 7.72, 24.51], [-3.73, 9.88, 24.56], [0.29, 6.7, 23.51], [-1.8, 5.34, 23.5], [-5.76, 8.54, 22.55], [-4.06, 6.33, 22.62], [-3.01, 8.72, 22.23], [-1.25, 6.81, 21.45], [-4.32, 10.87, 21.4]], "largest_force_eV_per_A": 0.043}, "notes_on_the_results": {"warnings": ["The joined cell has rearranged, moving an atom of Pt in PtSb by 2.4 Å, and another search could end elsewhere."]}, "run_times": ["structure search with the learned potential PET-MAD and D3 (224 atoms): 511 s on 16 vCPUs (Intel Xeon).", "r²SCAN+rVV10 relaxation of a slab in our DFT code, 7 runs (96 to 224 atoms): 191 to 2,184 s each on 16 vCPUs (Intel Xeon).", "r²SCAN+rVV10 single point of a slab in our DFT code, 3 runs (224 atoms): 226 to 383 s each on 60 vCPUs (AMD EPYC, Intel Xeon).", "r²SCAN+rVV10 single point of a slab in our DFT code, 4 runs (96 to 128 atoms): 69 to 221 s each on 16 vCPUs (Intel Xeon)."]}